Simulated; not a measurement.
{"formula": "K2GaSbBr6", "space_group": "R3", "property": "refractive index and optical absorption", "method": {"name": "r²SCAN with spin–orbit coupling, by independent particles, with the shift that would give HSE06's gap without the coupling, and without excitons, local fields or phonons", "program": "dft", "known_error": "In our tests it missed 15 measured gaps of compounds of Tl, Pb or Bi by 0.4 eV on average, mostly too low, and eight refractive indices were 4% too high."}, "notes": ["Each transition is smeared by 0.1 eV, which limits how well an onset is placed.", "The onsets share the error of HSE06's gap. In our tests on 31 oxides and halides of Zn, Cd, Ga, In, Ge, Sn or Sb, HSE06's gap was nearly always narrower than the measured one, by 0.55 eV on average.", "The remaining notes are on the crystal's structure and ground state.", "With spin–orbit coupling a gap in r²SCAN+rVV10 is usually too narrow, so it needn't be nearer the real one than the gap without."], "caution": "Some of these results are doubtful; see the notes after them.", "values": {"refractive_index_at_long_wavelengths": 2.37, "electronic_permittivity": 5.63, "refractive_index_at_589_nm": 2.91, "refractive_index_at_589_nm_by_polarisation": {"across c": 2.92, "along c": 2.89}, "birefringence_at_long_wavelengths": 0.028, "birefringence_at_589_nm": 0.027, "abbe_number": null, "onset_of_direct_absorption_at_1_per_μm_eV": 1.25, "onset_above_band_gap_eV": 0.17, "onset_of_direct_absorption_at_10_per_μm_eV": 2.09, "direct_absorption_at_589_nm_per_μm": 11, "efficiency_of_an_ideal_solar_cell_0.5_μm_thick_by_direct_absorption_percent": 28.0}, "structure": {"cell": {"a": 7.862, "c": 19.407}, "sites": [["K", "3a", 0, 0, 0], ["K", "3a", 0, 0, 0.493], ["Ga", "3a", 0, 0, 0.2165], ["Sb", "3a", 0, 0, 0.7132], ["Br", "9b", 0.0044, 0.4127, 0.4594], ["Br", "9b", 0.0828, 0.7304, 0.2939]], "relaxed_in": "r²SCAN+rVV10", "starting_structure": "a guess, made by putting other elements into a known structure and scaling its cell"}, "ground_state": {"method": "r²SCAN+rVV10", "program": "dft", "energy_above_hull_meV_per_atom": 146, "magnetic_order": "none"}, "notes_on_the_results": {"notes": ["Every transition is moved up by 0.27 eV, which without the coupling would make the least direct gap 1.36 eV, as in HSE06. The coupling narrows r²SCAN's least direct gap by 0.27 eV, to 0.82 eV, which the shift makes 1.09 eV. It narrows r²SCAN's band gap by 0.28 eV, and the same change turns the 1.36 eV in HSE06 into 1.08 eV.", "The polarisations' onsets lie close together: their spread, from where one reaches 1 per μm to where all do, is 0.08 eV.", "Up to 8 eV, the mean ε₂, smoothed by 0.1 eV, has peaks of 5.5 at 3.0 eV and 4.4 at 4.9 eV.", "Light of 589 nm lies above the direct gap, so the index there is the real part of a complex one, which we haven't tested and which can change fast with the wavelength. The mean index rises by 0.1232 from 656 to 486 nm, for an Abbe number of 15.5, which doesn't count, since the crystal absorbs at or near those wavelengths.", "Sunlight (AM1.5G) offers 44.7 mA/cm² above the band gap of 1.08 eV, of which a film 500 nm thick on a mirror, with no reflection at its front, absorbs 38.9. With only the radiative loss of a perfect absorber with that gap, a film's efficiency would be 28.0%.", "Without the coupling, by the same functional and shift, absorption would reach 1 per μm at 1.45 eV, which is 0.09 eV above its band gap of 1.36 eV; at 589 nm the absorption would be 8.9 per μm and the index 2.66; a film's efficiency would be 31.1%.", "The remaining notes are on the crystal's structure and ground state.", "The crystal's relaxation moved far from the starting structure.", "At its size, the gap in r²SCAN+rVV10 is typically 20 to 40% too narrow, by our tests, and can be under half the real one."]}, "run_times": {"this_property": ["r²SCAN single point, 2 runs (10 atoms): 9 s (3×3×3 k-mesh) and 19 s (5×5×5 k-mesh) on 4 vCPUs (Intel Xeon).", "r²SCAN single point with band energies, 2 runs (10 atoms, 3×3×3 k-mesh): 11 s (bands at 3 k-points) and 20 s (bands at 46 k-points) on 4 vCPUs (Intel Xeon).", "HSE06 single point with band energies (10 atoms, 50 k-points, bands at 1 k-point): 30 s on 16 vCPUs (Intel Xeon).", "r²SCAN+SOC single point with band energies (10 atoms, 3×3×3 k-mesh, with a search for the band edges over many further k-points): 9 s on 16 vCPUs (Intel Xeon).", "r²SCAN+SOC single point with independent-particle optics (10 atoms, 196 k-points, 1,568-point k-mesh for the optics, 208 bands): 22 min on 16 vCPUs (Intel Xeon).", "r²SCAN single point with independent-particle optics (10 atoms, 196 k-points, 1,568-point k-mesh for the optics, 104 bands): 63 s on 16 vCPUs (Intel Xeon).", "r²SCAN single point with independent-particle optics (10 atoms, 4×4×4 k-mesh, 104 bands, k·p interpolation between the k-points): 49 s on 4 vCPUs (Intel Xeon).", "Together these used 6.4 vCPU-hours."]}}